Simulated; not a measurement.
{"formula": "YSb2", "space_group": "Cmce", "property": "electric field gradients and quadrupole couplings", "method": {"name": "r²SCAN+rVV10", "program": "dft", "known_error": "In our tests on 74 crystals, 83 quadrupole couplings of various elements lay typically 10% from the measured ones, and within 25% four times in five, though small ones can be far off."}, "notes": ["The gradients are for atoms at rest. Vzz is the tensor's principal value of largest size. A coupling is the size of eQVzz/h, for the isotope's tabulated quadrupole moment Q (Stone, IAEA, INDC(NDS)-0833, 2021). A site's number counts its element's sites in the structure's order.", "Spin–orbit coupling is left out, which can move the gradients at and beside Sb. In our tests it moved some heavy elements' by next to nothing, and Bi's in Bi₂Se₃ by over half."], "caution": "Some of these results are doubtful; see the notes after them.", "structure": {"cell": {"a": 6.139, "b": 5.996, "c": 17.972}, "sites": [["Y", "8f", 0, 0.1453, 0.1105], ["Sb", "8e", 0.25, 0.3761, 0.25], ["Sb", "8f", 0, 0.1399, 0.4367]], "relaxed_in": "r²SCAN+rVV10", "starting_structure": "a calculated one from the Open Quantum Materials Database"}, "values": {"sites": {"Y": {"Vzz_1e21_V_per_m2": 2.14, "asymmetry": 0.52}, "Sb1": {"Vzz_1e21_V_per_m2": -35.7, "asymmetry": 0.01, "Vzz_axis": "along c", "isotope": "121Sb", "quadrupole_coupling_size_MHz": 468, "highest_NQR_line_MHz": 141}, "Sb2": {"Vzz_1e21_V_per_m2": 36.7, "asymmetry": 0.05, "Vzz_axis": "towards a neighbouring Sb", "isotope": "121Sb", "quadrupole_coupling_size_MHz": 482, "highest_NQR_line_MHz": 145}}}, "ground_state": {"method": "r²SCAN+rVV10", "program": "dft", "energy_above_hull_meV_per_atom": 46, "magnetic_order": "none"}, "notes_on_the_results": {"notes": ["By Löwdin's projections, Sb1's p orbital along the axis of Vzz holds 1.39 electrons, and the two across it 1.01 each on average; Sb2's p orbital along the axis of Vzz holds 0.96 electrons, and the two across it 1.36 each on average. These counts move charge from anions to cations, so they compare only between sites with like neighbours, and to about 0.03 electron. In our tests such counts followed large changes of a gradient, but not always those of about 10%.", "At Y, a coarser mesh of k-points may change the gradient by up to a quarter, or by 0.04 × 10²¹ V/m² where it is small."]}, "run_times": {"this_property": ["r²SCAN+rVV10 single point with electric field gradients, 2 runs (12 atoms): 20 s (288 k-points) and 37 s (576 k-points) on 16 vCPUs (Intel Xeon).", "r²SCAN+rVV10 single point (12 atoms, 256 k-points): 23 s on 16 vCPUs (Intel Xeon).", "Together these used 21 vCPU-minutes."]}}